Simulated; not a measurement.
{"formula": "Ca3Sn", "space_group": "P6_3/m", "property": "Mössbauer parameters", "of": {"nucleus": "119Sn"}, "method": {"name": "r²SCAN", "program": "dft", "known_error": "In our tests its isomer shifts missed 27 measured ones by 0.12 mm/s on average, and its splittings were typically a quarter off, and too large for tin(II)."}, "notes": ["The parameters are for atoms at rest. Velocities are for the γ ray of 23.87 keV. The splitting has the sign of eQVzz, for the excited level's tabulated quadrupole moment Q of −132 mb (Stone, IAEA, INDC(NDS)-0833, 2021).", "The isomer shift is against CaSnO₃ or SnO₂, from the density at the nucleus by a straight line that is fitted to the measured shifts of 27 sites. How well it ranks similar crystals hasn't been tested.", "Spin–orbit coupling is left out, which can move the gradients at and beside Sn. In our tests it moved some heavy elements' by next to nothing, and Bi's in Bi₂Se₃ by over half."], "values": {"sites": {"Sn": {"isomer_shift_mm_per_s": 1.76, "quadrupole_splitting_mm_per_s": 0.16, "Vzz_1e21_V_per_m2": -1.95, "asymmetry": 0, "Vzz_axis": "along c"}}}, "structure": {"cell": {"a": 7.258, "c": 5.551}, "sites": [["Ca", "6h", 0.3472, 0.1317, 0.25], ["Sn", "2c", "1/3", "2/3", 0.25]], "relaxed_in": "r²SCAN", "starting_structure": "a guess, made by putting other elements into another crystal's structure, and relaxing or resizing it with learned potentials"}, "ground_state": {"method": "r²SCAN", "program": "dft", "energy_above_hull_meV_per_atom": 48, "magnetic_order": "none"}, "notes_on_the_results": {"notes": ["By Löwdin's projections, Sn's valence shell holds 1.45 s and 3.64 p electrons, of which the p orbital along the axis of Vzz holds 1.23 electrons, and the two across it 1.21 each on average. These counts move charge from anions to cations, so they compare only between sites with like neighbours, and to about 0.03 electron. In our tests an imbalance of under 0.2 electron followed the gradient poorly. In a few test crystals an s electron was worth about +3.6 mm/s of shift, and a p electron −0.4."]}, "run_times": {"this_property": ["r²SCAN single point with electric field gradients, 2 runs (8 atoms): 9 s (900 k-points) and 16 s (2,160 k-points) on 16 vCPUs (AMD EPYC).", "r²SCAN single point (8 atoms, 441 k-points): 12 s on 4 vCPUs (AMD EPYC).", "Together these used 7.5 vCPU-minutes."]}}